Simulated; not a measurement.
{"formula": "CsInTe2", "space_group": "C2/c", "property": "the gap and the moments in a hybrid functional", "method": {"name": "a hybrid functional, starting from the crystal as relaxed in r²SCAN+rVV10", "program": "dft", "settings": {"hybrid": "B3LYP"}, "run_in": "B3LYP", "as_run": ["The DFT code calculated the crystal as relaxed in r²SCAN+rVV10, with no atom moved, in B3LYP, which has 20% exact exchange at every range, with parameters fitted to molecules."], "in_general": "Bands and any moments are made self-consistent in the hybrid from the ground state's magnetic order, with atoms held and without spin–orbit coupling. The less a crystal screens, the more exact exchange it needs. In our tests against 125 nonmagnetic solids' measured gaps, HSE06 was mostly nearer where PBE0 gave under 5 eV, which averaged 0.5 too wide. PBE0 was nearer above. Beyond 6.5 eV both fell short. The DFT code gives the levels and the moments, and our own scripts find the band edges among them.", "caveats": ["Spin–orbit coupling, which is left out, may narrow this gap. In our tests on 257 tellurides, pooled over methods from PBE and r²SCAN to hybrids and G₀W₀, it took 0.2 eV off the gap in the median, and up to 0.6."]}, "notes": ["The DFT code calculated the crystal as relaxed in r²SCAN+rVV10, with no atom moved, in B3LYP, which has 20% exact exchange at every range, with parameters fitted to molecules."], "values": {"band_gap_by_B3LYP_in_eV": 2.61}, "structure": {"cell": {"a": 12.387, "b": 12.387, "c": 18.161, "beta": 99.83}, "sites": [["Cs", "8f", 0.0354, 0.1874, 0.3966], ["Cs", "8f", 0.2158, 0.4368, 0.1125], ["In", "8f", 0.1028, 0.1871, 0.6647], ["In", "8f", 0.1463, 0.4368, 0.8334], ["Te", "4e", 0, 0.4209, 0.25], ["Te", "4e", 0, 0.9542, 0.25], ["Te", "8f", 0.0471, 0.3127, 0.9314], ["Te", "8f", 0.2042, 0.0606, 0.5679], ["Te", "8f", 0.2337, 0.188, 0.2513]], "relaxed_in": "r²SCAN+rVV10", "starting_structure": "a measured one from the Crystallography Open Database"}, "notes_on_the_results": {"notes": ["Band gap (B3LYP): 2.61 eV, indirect, from the zone-boundary point k = (0.5, 0.5, 0) to Γ. The least direct gap is 2.62 eV, at Γ. Spin–orbit coupling, which is left out, may narrow this gap. In our tests on 257 tellurides, pooled over methods from PBE and r²SCAN to hybrids and G₀W₀, it took 0.2 eV off the gap in the median, and up to 0.6. r²SCAN+rVV10's own gap is 1.91 eV, and direct. Here k is in the reciprocal axes of the conventional cell."]}, "run_times": {"this_calculation": ["B3LYP single point with band energies (32 atoms, 4 k-points, bands at 3 k-points): 92 s on 32 vCPUs (AMD EPYC)."]}}